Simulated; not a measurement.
{"formula": "Y2MgHfO6", "space_group": "R3", "property": "band gap under pressure", "method": {"name": "r²SCAN, from cells of slightly less and more volume with the shape and atoms relaxed, at 0 K", "program": "dft", "known_error": "In our tests of r²SCAN on nine mostly stiff crystals without moments, the gap's dE/d ln V was on average 1.0 eV from the measured one and its dE/dP 7 meV per GPa, though a soft crystal's error per GPa can be many times that."}, "notes": ["The slopes leave out spin–orbit coupling, which can change them.", "The remaining notes are on the crystal's structure and ground state.", "The gap in r²SCAN is typically 20 to 30% too narrow, by our tests."], "caution": "Some of these results are doubtful; see the notes after them.", "values": {"gap_slope_with_pressure_meV_per_GPa": null, "gap_slope_with_log_volume_eV": null, "least_direct_gap_slope_with_log_volume_eV": -0.55, "hydrostatic_bulk_modulus_GPa": 131}, "structure": {"cell": {"a": 5.545, "c": 14.296}, "sites": [["Y", "3a", 0, 0, 0], ["Y", "3a", 0, 0, 0.4987], ["Mg", "3a", 0, 0, 0.7194], ["Hf", "3a", 0, 0, 0.2182], ["O", "9b", 0.0606, 0.3505, 0.2851], ["O", "9b", 0.0621, 0.7025, 0.7861]], "relaxed_in": "r²SCAN", "starting_structure": "a calculated one from the Alexandria database"}, "ground_state": {"method": "r²SCAN", "program": "dft", "energy_above_hull_meV_per_atom": 66, "band_gap_eV": 5.39, "band_gap_with_spin_orbit_eV": 5.39, "magnetic_order": "none"}, "notes_on_the_results": {"notes": ["With 2% less and more volume (steps of 0.02 in ln V), and the shape and atoms relaxed, the pressure changes by +2.71 and −2.53 GPa, which is a bulk modulus of 131 GPa. Each 1% of volume changes a by 0.21% and c by 0.57%.", "The r²SCAN gap changes by +8 meV when squeezed and by −22 meV when stretched. Those make no single slope, as the top of the valence bands moves to another k-point when stretched. The squeezed side alone gives a dE/d ln V of −0.41 eV and the stretched side −1.09, and neither counts as a result.", "The least direct gap changes by +8 meV when squeezed and by −14 meV when stretched, so its dE/d ln V is −0.55 eV and its dE/dP is 4.2 meV per GPa. The two sides differ, so that slope is rough.", "A slope of under 1 eV in the volume is within the method's error, so even its sign is unsure."]}, "run_times": {"this_property": ["r²SCAN relaxation in a fixed cell, 5 runs (10 atoms, 7×7×7 k-mesh): from 13 s (3 steps) to 24 s (5 steps) on 16 vCPUs (Intel Xeon), summing to 89 s.", "r²SCAN single point with band energies, 3 runs (10 atoms, 4×4×4 k-mesh): from 18 s (bands at 52 k-points) to 29 s (bands at 53 k-points) on 4 vCPUs (Intel Xeon), summing to 75 s.", "Together these used 29 vCPU-minutes."]}}